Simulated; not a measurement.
{"material": "amorphous Si₄₀B₃₉Al₂₁ oxynitride with 19% N", "family": "silicate glasses and oxynitrides", "design": {"base": "Si", "second": "B", "second_percent": 39, "third": "Al", "third_percent": 21, "fourth": null, "fourth_percent": 0, "nitrogen": 19}, "nominal_atomic_percent": {"Al": 8.23, "B": 15.28, "N": 11.56, "O": 49.27, "Si": 15.67}, "method": "The learned potential PET-MAD-S 1.6 cooled 6 melts of about 100 atoms (starting temperature 3800 to 4400 K) at 110 to 120 K/ps, with its pressure corrected to DFT's, to 45% of their starting temperature, and then to 300 K in a few ps. r²SCAN+rVV10 then relaxed each glass's atoms and volume at 0 K. Springs kept the hot anions from pairing. So fast a quench leaves more disorder than a real glass has, and the composition may really crystallise or unmix. VASP then calculated the cells in r²SCAN+rVV10 at one k-point, without spin. A cell counts as relaxed if no force is over 0.15 eV/Å. A learned potential proposes how the ions follow a strain or a field, and directions in which it slides are pinned. That can leave one cell's modulus a fifth too high. The moduli are Voigt's averages, an upper bound. Neighbours are counted within 1.32 times the cation's usual distance to its three nearest anions, and their means are over the cations. The mean bond length averages each kind of bond's median. The formation energy is from the elements' crystals and molecules, whose runs had their own cutoff and k-meshes, with no correction. The electrons' responses are plain r²SCAN's. The spectrum is of independent electrons on a finer mesh, with the empty bands raised by HSE06's shift. Tauc's line is fitted where α is 30,000 to 200,000 per cm, and no gap is given where it ends well below the cells' lowest transitions. The index is at 633 nm, from ε∞ in a finite field, with that spectrum's dispersion.", "check_against_measurements": {"summary": "Against measurements on dense films and bulk glasses of oxides and oxynitrides, this method's mean error, and its root-mean-square error in a change, were: density 1% low and 5% (45 cases); Young's modulus 18% low and 21% (29 cases); index 1% high and 3% (34 cases); dielectric constant κ 3% low and 37% (76 cases); Tauc gap 13% low and 23% (31 cases, and 1 with no value). Over amorphous materials of all sorts, they were 1% high and 2% for 50 bond lengths, and 1% high and 13% for 53 coordination numbers. No formation energy or thermal conductivity was compared.", "properties": {"density": {"bar": "met", "least_change_taken_as_resolved": "12%"}, "Young's modulus": {"bar": "missed, with an error in a change of 21% (23% among films), against a bar of 11% and 64% for predicting no change", "least_change_taken_as_resolved": "26%"}, "refractive index": {"bar": "missed, with an error in a change of 4.1% among films, against a bar of 3.5% and 19% for predicting no change", "least_change_taken_as_resolved": "7%"}, "dielectric constant κ": {"bar": "missed, with an error in a change of 37% (45% among films), against a bar of 15% and 90% for predicting no change", "least_change_taken_as_resolved": "57%"}, "Tauc gap": {"bar": "missed, with an error in a change of 23%, against a bar of 9% and 39% for predicting no change", "least_change_taken_as_resolved": "26%"}, "mean bond length": {"bar": "missed, with an error in a change of 2.7% among films, against a bar of 2% and 22% for predicting no change", "least_change_taken_as_resolved": "4%"}, "mean coordination number": {"bar": "missed, with an error in a change of 13% (15% among films), against a bar of 10% and 69% for predicting no change", "least_change_taken_as_resolved": "17%"}}}, "caution": "Some of these results are doubtful; see the notes after them.", "density_g_per_cm3": {"mean": 2.311, "standard_error": 0.046, "cells": 6}, "youngs_modulus_gpa": {"mean": 75.917, "standard_error": 5.966, "cells": 5}, "refractive_index": {"mean": 1.592, "standard_error": 0.011, "cells": 4}, "static_dielectric_constant": {"mean": 4.947, "standard_error": 0.112, "cells": 4}, "tauc_gap_ev": {"mean": 6.106, "standard_error": 0.031, "cells": 4}, "mean_coordination": {"mean": 3.6, "standard_error": 0.024, "cells": 6}, "mean_bond_length_angstrom": {"mean": 1.601, "standard_error": 0.003, "cells": 6}, "formation_energy_ev_per_atom": {"mean": -2.434, "standard_error": 0.008, "cells": 6}, "reuss_lower_bound_on_youngs_modulus_gpa": 68.236, "neighbours": {"Al": {"N": {"number": 0.878, "median_distance_angstrom": 1.864}, "O": {"number": 3.245, "median_distance_angstrom": 1.783}}, "B": {"N": {"number": 0.804, "median_distance_angstrom": 1.438}, "O": {"number": 2.12, "median_distance_angstrom": 1.369}}, "N": {"Al": {"number": 0.623, "median_distance_angstrom": 1.864}, "B": {"number": 1.072, "median_distance_angstrom": 1.438}, "Si": {"number": 1.304, "median_distance_angstrom": 1.714}}, "O": {"Al": {"number": 0.537, "median_distance_angstrom": 1.783}, "B": {"number": 0.659, "median_distance_angstrom": 1.369}, "Si": {"number": 0.963, "median_distance_angstrom": 1.624}}, "Si": {"N": {"number": 0.957, "median_distance_angstrom": 1.714}, "O": {"number": 3.032, "median_distance_angstrom": 1.624}}}, "spectrum": {"note": "Near and below the gap it includes the defect states that so fast a quench leaves.", "photon_energy_ev": [5.1, 5.6, 6.1, 6.6, 7.1, 7.6, 8.1, 8.6, 9.1], "epsilon_2": [0.002, 0.008, 0.025, 0.085, 0.288, 0.527, 0.903, 1.22, 1.464]}, "notes_on_the_results": {"known_limit": "Over the 6 cells of amorphous Si₄₀B₃₉Al₂₁ oxynitride with 19% N, 8 of the 92 B atoms have only two neighbours. The learned potential's fast quench often leaves such atoms, so boron's coordination here, and the properties that depend on it, needn't be a real glass's.", "remarks": ["Cell 4 gave no elastic constants. They came out unstable, which this method's noise can cause.", "HSE06's highest filled and lowest empty levels at Γ, which may be a defect's, lie 5.15, 5.38, 4.94, 5.71 eV apart in the cells. It puts the six levels on each side of the gap 1.00 eV further apart, on average, than r²SCAN does.", "Tauc's line is fitted to the cells' mean r²SCAN spectrum of independent electrons, raised by that much, where α is 30,000 to 200,000 cm⁻¹. α first reaches 10,000 cm⁻¹ at 6.40 eV and 100,000 cm⁻¹ at 7.50 eV.", "The cells' own indices are 1.618, 1.601, 1.571, 1.577, and those cells' mean density is 2.346 g/cm³."]}, "run_times": ["melt and quench on the learned potential PET-MAD-S 1.6 (with VASP's single points, to correct its pressure), 6 runs (97 to 102 atoms): 5,356 to 5,722 s each on 4 vCPUs (AMD EPYC).", "r²SCAN+rVV10 relaxation in VASP, 6 runs (97 to 102 atoms): 236 to 375 s each on 16 vCPUs (AMD EPYC, Intel Xeon).", "r²SCAN response to a field in VASP, 4 runs (97 to 102 atoms): 510 to 1,315 s each on 16 vCPUs (AMD EPYC, Intel Xeon).", "r²SCAN+rVV10 force constants in VASP, 4 runs (97 to 102 atoms): 432 to 638 s each on 16 vCPUs (AMD EPYC, Intel Xeon).", "r²SCAN+rVV10 elastic constants in VASP, 5 runs (97 to 102 atoms): 556 to 844 s each on 16 vCPUs (AMD EPYC, Intel Xeon).", "HSE06 levels in VASP, 4 runs (97 to 102 atoms): 74 to 162 s each on 16 vCPUs (AMD EPYC, Intel Xeon).", "r²SCAN optical spectrum in VASP, 4 runs (97 to 102 atoms): 432 to 565 s each on 16 vCPUs (AMD EPYC).", "r²SCAN+rVV10 elastic constants in VASP, with no result: 592 s on 16 vCPUs (AMD EPYC)."]}